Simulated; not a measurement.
{"formula": "PtS6Cl2", "space_group": "P-1", "property": "spin–orbit splittings at the band edges", "method": {"name": "r²SCAN with spin–orbit coupling", "program": "dft", "known_error": "In our tests on 11 semiconductors with no atom heavier than tellurium, r²SCAN's split-off energies were typically 5% under the measured ones (in Carrier and Wei, arXiv:cond-mat/0403409), while its gaps are usually too narrow, and its spin splittings have had only one test against measurement (Sakano et al., arXiv:1205.3005)."}, "notes": ["The bands, and so the gap, were made self-consistent with spin–orbit coupling, with no atom moved.", "The crystal has an inversion, which with time reversal keeps every level twofold, so no band's spins are split.", "Coordinates of k are in the reciprocal axes of the conventional cell.", "The remaining notes are on the crystal's structure and ground state.", "In our tests on compounds of Rh, Ir, Pd, Pt or Au with oxygen or a halogen, the gap in r²SCAN+rVV10 was typically 30 to 50% narrower than HSE06's, which may itself be too wide."], "values": {"r²SCAN_gap_without_the_coupling_eV": 1.72, "r²SCAN_gap_with_the_coupling_eV": 1.7, "valence_top_at": "zone-boundary point k = (0.5, 0.5, 0.5)", "conduction_bottom_at": "near k = (0.18, 0.32, −0.11)", "valence_spin_splitting_meV": 0, "valence_spin_splitting_coefficient_α_eV_Å": 0, "conduction_spin_splitting_meV": 0, "conduction_spin_splitting_coefficient_α_eV_Å": 0}, "structure": {"cell": {"a": 4.236, "b": 7.148, "c": 7.589, "alpha": 64.69, "beta": 83.53, "gamma": 82.63}, "sites": [["Pt", "1a", 0, 0, 0], ["S", "2i", 0.0447, 0.515, 0.7426], ["S", "2i", 0.1478, 0.2356, 0.4857], ["S", "2i", 0.1495, 0.732, 0.2828], ["Cl", "2i", 0.3712, 0.8418, 0.8469]], "relaxed_in": "r²SCAN+rVV10", "starting_structure": "a calculated one from the Open Quantum Materials Database"}, "ground_state": {"method": "r²SCAN+rVV10", "program": "dft", "energy_above_hull_meV_per_atom": 63, "magnetic_order": "none"}, "notes_on_the_results": {"notes": ["Without the coupling, neither edge is a threefold level that lies clear of the other bands, so no split-off energy is given."]}, "run_times": {"this_property": ["r²SCAN single point (9 atoms, 48 k-points): 13 s on 4 vCPUs (Intel Xeon).", "r²SCAN single point (9 atoms, 200 k-points): 9 s on 16 vCPUs (Intel Xeon).", "r²SCAN single point with band energies (9 atoms, 48 k-points, bands at 186 k-points): 6 s on 16 vCPUs (Intel Xeon).", "r²SCAN single point with band energies, 2 runs (9 atoms, 48 k-points): 11 s (bands at 37 k-points) and 11 s (bands at 15 k-points) on 4 vCPUs (Intel Xeon).", "r²SCAN+SOC single point with band energies (9 atoms, 48 k-points, with a search for the band edges over many further k-points): 14 s on 16 vCPUs (Intel Xeon).", "Together these used 10 vCPU-minutes."]}}